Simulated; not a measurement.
{"formula": "TiPd3", "space_group": "P6_3/mmc", "property": "relaxed structure and ground state", "method": {"name": "BEEF-vdW", "program": "VASP 6.6.1", "in_general": "The crystal is relaxed with density functional theory in VASP, a plane-wave PAW code, using BEEF-vdW, a nonlocal van der Waals functional that was trained on molecules, solids and surfaces, with spin. DFT starts from a learned potential's guess (PET-MAD or PET-OMat) where that lies near the starting structure, and from the starting structure too where the guess goes far. A few collinear magnetic orders are tried wherever a moment survives, and the relaxation keeps the starting symmetry unless such an order lowers it. All this is at 0 K, for perfectly ordered crystals, without zero-point energy, spin–orbit coupling or a Hubbard U. VASP gives the energies, forces and stresses, and our own optimiser moves the atoms and the cell, with the stress corrected for the finite cutoff."}, "values": {"volume_Å3_per_atom": 15.42, "density_g_per_cm3": 9.89, "formation_energy_eV_per_atom": -0.6, "band_gap_eV": 0.0, "magnetic_order": "none"}, "structure": {"cell": {"a": 5.586, "c": 9.13}, "sites": [["Ti", "2a", 0, 0, 0], ["Ti", "2c", "1/3", "2/3", 0.25], ["Pd", "6g", 0.5, 0, 0], ["Pd", "6h", 0.8341, 0.6682, 0.25]], "relaxed_in": "BEEF-vdW", "starting_structure": "a calculated one from the Materials Project", "before_relaxation": {"space_group": "P6_3/mmc", "cell": {"a": 5.514, "c": 8.99}, "sites": [["Ti", "2a", 0, 0, 0], ["Ti", "2c", "1/3", "2/3", 0.25], ["Pd", "6g", 0.5, 0, 0], ["Pd", "6h", 0.8335, 0.667, 0.25]]}}, "notes_on_the_results": {"notes": ["Relaxed TiPd₃: space group P6_3/mmc, 16 atoms in the primitive cell, 15.42 Å³ per atom, 9.89 g/cm³", "Neighbours: Ti1 has 12 Pd at 2.79 Å [cuboctahedron]. Ti2 has 12 Pd at 2.79 Å [anticuboctahedron]. Pd1 has 4 Ti at 2.79 Å and 8 Pd (4 at 2.79 and 4 at 2.80 Å) [cuboctahedron]. Pd2 has 8 Pd (2 at 2.78, 4 at 2.80 and 2 at 2.81 Å) and 4 Ti at 2.79 Å [anticuboctahedron]. The shortest Ti–Ti distance is 3.95 Å.", "Formation energy: −0.600 eV per atom, from hcp Ti (space group P6_3/mmc) and fcc Pd (space group Fm-3m, ferromagnetic in BEEF-vdW, unlike the real metal).", "Magnetism: no moments. No lower state came from starting with parallel spins.", "Band gap (BEEF-vdW): none, so it is a metal. The density of states at the Fermi level, averaged over about 0.1 eV, is 0.39 per eV per atom."]}, "run_times": {"this_calculation": ["VASP, BEEF-vdW single point, 4 runs (16 atoms): from 2.3 min (144 k-points, light settings) to 5.2 min (245 k-points) on 32 vCPUs (AMD EPYC), summing to 14 min.", "The learned potential PET-OMat, finite-difference Hessian to precondition DFT's relaxation, 2 runs (16 atoms): 9 s each on 4 vCPUs (AMD EPYC).", "VASP, BEEF-vdW relaxation, 2 runs (16 atoms, 3 steps): 5.9 min (108 k-points) and 10 min (245 k-points) on 32 vCPUs (AMD EPYC).", "VASP, BEEF-vdW single point with band energies (16 atoms, 245 k-points, bands at 64 k-points): 4.3 min on 32 vCPUs (Intel Xeon).", "Together these used 18 vCPU-hours."]}}